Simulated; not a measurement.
{"formula": "C12H21NO", "space_group": "P2_1", "property": "electric field gradients and quadrupole couplings", "method": {"name": "r²SCAN+rVV10", "program": "dft", "known_error": "In our tests on 74 crystals, 83 quadrupole couplings of various elements lay typically 10% from the measured ones, and within 25% four times in five, though small ones can be far off."}, "notes": ["The gradients are for atoms at rest. Vzz is the tensor's principal value of largest size. A coupling is the size of eQVzz/h, for the isotope's tabulated quadrupole moment Q (Stone, IAEA, INDC(NDS)-0833, 2021). A site's number counts its element's sites in the structure's order.", "Our tests had no ²H, and no ¹⁴N in a molecule. Where water or a CH₃, NH₃ or NH₄ group turns, a measured coupling is an average, and can be far smaller.", "The remaining notes are on the crystal's structure and ground state.", "In a crystal of molecules, the gap in r²SCAN+rVV10 was typically 35 to 45% narrower than by G₀W₀ in our tests."], "caution": "Some of these results are doubtful; see the notes after them.", "values": {"sites": {"C1": {"Vzz_1e21_V_per_m2": 3.07, "asymmetry": 0.61}, "C2": {"Vzz_1e21_V_per_m2": -0.5, "asymmetry": 0.56}, "C3": {"Vzz_1e21_V_per_m2": -0.48, "asymmetry": 0.75}, "C4": {"Vzz_1e21_V_per_m2": 2.38, "asymmetry": 0.24}, "C5": {"Vzz_1e21_V_per_m2": 2.16, "asymmetry": 0.48}, "C6": {"Vzz_1e21_V_per_m2": -0.3, "asymmetry": 0.61}, "C7": {"Vzz_1e21_V_per_m2": 2.12, "asymmetry": 0.25}, "C8": {"Vzz_1e21_V_per_m2": 0.62, "asymmetry": 0.83}, "C9": {"Vzz_1e21_V_per_m2": 0.96, "asymmetry": 0.92}, "C10": {"Vzz_1e21_V_per_m2": -0.27, "asymmetry": 0.7}, "C11": {"Vzz_1e21_V_per_m2": 2.77, "asymmetry": 0.24}, "C12": {"Vzz_1e21_V_per_m2": 2.31, "asymmetry": 0.22}, "H1": {"Vzz_1e21_V_per_m2": 2.61, "asymmetry": 0.04, "isotope": "2H", "quadrupole_coupling_size_MHz": 0.181, "highest_NQR_line_MHz": 0.137}, "H2": {"Vzz_1e21_V_per_m2": 2.74, "asymmetry": 0.03, "isotope": "2H", "quadrupole_coupling_size_MHz": 0.19, "highest_NQR_line_MHz": 0.144}, "H3": {"Vzz_1e21_V_per_m2": 2.81, "asymmetry": 0.03, "isotope": "2H", "quadrupole_coupling_size_MHz": 0.194, "highest_NQR_line_MHz": 0.147}, "H4": {"Vzz_1e21_V_per_m2": 2.7, "asymmetry": 0.04, "isotope": "2H", "quadrupole_coupling_size_MHz": 0.187, "highest_NQR_line_MHz": 0.142}, "H5": {"Vzz_1e21_V_per_m2": 2.76, "asymmetry": 0.01, "isotope": "2H", "quadrupole_coupling_size_MHz": 0.191, "highest_NQR_line_MHz": 0.144}, "H6": {"Vzz_1e21_V_per_m2": 2.68, "asymmetry": 0.01, "isotope": "2H", "quadrupole_coupling_size_MHz": 0.185, "highest_NQR_line_MHz": 0.14}, "H7": {"Vzz_1e21_V_per_m2": 2.72, "asymmetry": 0.02, "isotope": "2H", "quadrupole_coupling_size_MHz": 0.188, "highest_NQR_line_MHz": 0.142}, "H8": {"Vzz_1e21_V_per_m2": 2.8, "asymmetry": 0.01, "isotope": "2H", "quadrupole_coupling_size_MHz": 0.194, "highest_NQR_line_MHz": 0.146}, "H9": {"Vzz_1e21_V_per_m2": 2.78, "asymmetry": 0.01, "isotope": "2H", "quadrupole_coupling_size_MHz": 0.192, "highest_NQR_line_MHz": 0.144}, "H10": {"Vzz_1e21_V_per_m2": 2.81, "asymmetry": 0.07, "isotope": "2H", "quadrupole_coupling_size_MHz": 0.194, "highest_NQR_line_MHz": 0.149}, "H11": {"Vzz_1e21_V_per_m2": 2.79, "asymmetry": 0.02, "isotope": "2H", "quadrupole_coupling_size_MHz": 0.193, "highest_NQR_line_MHz": 0.146}, "H12": {"Vzz_1e21_V_per_m2": 2.78, "asymmetry": 0.03, "isotope": "2H", "quadrupole_coupling_size_MHz": 0.192, "highest_NQR_line_MHz": 0.146}, "H13": {"Vzz_1e21_V_per_m2": 2.74, "asymmetry": 0.02, "isotope": "2H", "quadrupole_coupling_size_MHz": 0.189, "highest_NQR_line_MHz": 0.143}, "H14": {"Vzz_1e21_V_per_m2": 2.95, "asymmetry": 0.07, "isotope": "2H", "quadrupole_coupling_size_MHz": 0.204, "highest_NQR_line_MHz": 0.156}, "H15": {"Vzz_1e21_V_per_m2": 2.78, "asymmetry": 0.01, "isotope": "2H", "quadrupole_coupling_size_MHz": 0.192, "highest_NQR_line_MHz": 0.145}, "H16": {"Vzz_1e21_V_per_m2": 2.83, "asymmetry": 0.02, "isotope": "2H", "quadrupole_coupling_size_MHz": 0.196, "highest_NQR_line_MHz": 0.148}, "H17": {"Vzz_1e21_V_per_m2": 2.61, "asymmetry": 0.03, "isotope": "2H", "quadrupole_coupling_size_MHz": 0.18, "highest_NQR_line_MHz": 0.137}, "H18": {"Vzz_1e21_V_per_m2": 2.64, "asymmetry": 0.03, "isotope": "2H", "quadrupole_coupling_size_MHz": 0.182, "highest_NQR_line_MHz": 0.138}, "H19": {"Vzz_1e21_V_per_m2": 2.8, "asymmetry": 0.02, "isotope": "2H", "quadrupole_coupling_size_MHz": 0.193, "highest_NQR_line_MHz": 0.146}, "H20": {"Vzz_1e21_V_per_m2": 2.65, "asymmetry": 0.21, "isotope": "2H", "quadrupole_coupling_size_MHz": 0.183, "highest_NQR_line_MHz": 0.147}, "H21": {"Vzz_1e21_V_per_m2": 2.85, "asymmetry": 0.02, "isotope": "2H", "quadrupole_coupling_size_MHz": 0.197, "highest_NQR_line_MHz": 0.148}, "O": {"Vzz_1e21_V_per_m2": 15.7, "asymmetry": 0.94, "isotope": "17O", "quadrupole_coupling_size_MHz": 9.73, "highest_NQR_line_MHz": 2.6}, "N": {"Vzz_1e21_V_per_m2": -10.2, "asymmetry": 0.03, "Vzz_axis": "at 70° to its shortest bond (to C)", "isotope": "14N", "quadrupole_coupling_size_MHz": 5.06, "highest_NQR_line_MHz": 3.84}}}, "structure": {"cell": {"a": 6.193, "b": 10.384, "c": 8.465, "beta": 102.46}, "sites": [["C", "2a", 0.0251, 0, 0.4093], ["C", "2a", 0.0479, 0.5078, 0.7718], ["C", "2a", 0.1304, 0.4375, 0.5012], ["C", "2a", 0.1366, 0.6254, 0.0921], ["C", "2a", 0.2201, 0.0458, 0.4882], ["C", "2a", 0.2188, 0.7338, 0.7679], ["C", "2a", 0.2485, 0.5952, 0.827], ["C", "2a", 0.2568, 0.6878, 0.2483], ["C", "2a", 0.4045, 0.7862, 0.1878], ["C", "2a", 0.3874, 0.3087, 0.1977], ["C", "2a", 0.4097, 0.8067, 0.8765], ["C", "2a", 0.4591, 0.7235, 0.0372], ["H", "2a", 0.0096, 0.6918, 0.0267], ["H", "2a", 0.089, 0.043, 0.1774], ["H", "2a", 0.071, 0.4478, 0.3711], ["H", "2a", 0.0545, 0.5348, 0.1082], ["H", "2a", 0.062, 0.7719, 0.7874], ["H", "2a", 0.0902, 0.4111, 0.822], ["H", "2a", 0.1471, 0.3344, 0.5289], ["H", "2a", 0.1447, 0.7313, 0.3167], ["H", "2a", 0.2191, 0.745, 0.6396], ["H", "2a", 0.2691, 0.039, 0.6191], ["H", "2a", 0.249, 0.356, 0.1164], ["H", "2a", 0.2968, 0.4786, 0.5349], ["H", "2a", 0.3142, 0.8755, 0.1526], ["H", "2a", 0.335, 0.0901, 0.4243], ["H", "2a", 0.3566, 0.6157, 0.325], ["H", "2a", 0.3351, 0.2111, 0.2193], ["H", "2a", 0.3902, 0.5527, 0.787], ["H", "2a", 0.3678, 0.1923, 0.9396], ["H", "2a", 0.4236, 0.3606, 0.3126], ["H", "2a", 0.4769, 0.9892, 0.9295], ["H", "2a", 0.4474, 0.3094, 0.7214], ["O", "2a", 0.3416, 0.9345, 0.8981], ["N", "2a", 0.3166, 0.6059, 0.0052]], "relaxed_in": "r²SCAN+rVV10", "starting_structure": "a measured one from the Crystallography Open Database"}, "ground_state": {"method": "r²SCAN+rVV10", "program": "dft", "energy_above_hull_meV_per_atom": 119, "magnetic_order": "none"}, "notes_on_the_results": {"notes": ["Among the atoms of N, Vzz lies along 2 different directions.", "By Löwdin's projections, N's p orbital along the axis of Vzz holds 1.64 electrons, and the two across it 1.14 each on average. These counts move charge from anions to cations, so they compare only between sites with like neighbours, and to about 0.03 electron. In our tests such counts followed large changes of a gradient, but not always those of about 10%.", "Where the asymmetry is near 1, Vzz's sign and axis say little.", "The remaining notes are on the crystal's structure and ground state.", "Its volume ends 7% smaller than in the measured structure from which it began. The calculation leaves out thermal and zero-point expansion."]}, "run_times": {"this_property": ["r²SCAN+rVV10 single point with electric field gradients (70 atoms, 72 k-points): 25 s on 16 vCPUs (Intel Xeon).", "r²SCAN+rVV10 single point (70 atoms, 72 k-points): 42 s on 16 vCPUs (Intel Xeon).", "Together these used 18 vCPU-minutes."]}}